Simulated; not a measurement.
{"material": "Fm-3m ThN(100) on P6₃/mmc Ho(10-10)", "family": "joints between two conductors", "design": {"substrate": "Ho", "film": "ThN", "fit": 1}, "method": "One abrupt interface between two stoichiometric slabs in vacuum, at 0 K, with the film strained to the substrate. Indices are on the axes of each space group's standard setting. Each crystal was relaxed beforehand in r²SCAN+rVV10 in VASP. The learned potential PET-MAD ranked its faces and endings, and with D3 chose the arrangement, and but for magnetic metals and some other magnets set the film's thinning and inner displacements and each slab's far face, which DFT holds as they are. r²SCAN+rVV10 in our DFT code (PAW, 480 eV, dipole correction) relaxed up to 6 Å on each side of the interface, and the same atoms of each slab alone, for up to three pairs of endings. The values are those of the pair with the highest work of separation less the cost of its two cuts, which is the potential's less what the bare slabs gain in DFT.", "check_against_measurements": {"summary": "The works were compared with published values for 30 pairs. The 6 pairs of solid elements, whose values rest on estimated surface energies, were 0.27 J/m² off (root mean square), but the 24 of a metal on a carbide, nitride or boride, mostly measured as liquid drops and then raised by 28% (the median by which the solid metals' calculated surface energies exceed their liquids' measured surface tensions), were 1.3 J/m² too high on average, and their differences hardly beat predicting none (1.15 against 1.26 J/m²). The work functions of 41 faces, nearly all of elements, were 0.31 eV off, and 0.11 eV too low on average. Works between other compounds, and the distance, are unchecked. About a fifth of the library was added after this comparison: most of its magnets, ordered alloys and semimetals, every crystal of over 24 atoms, and those with Pr, Nd or a noble gas.", "properties": {"work of separation": {"bar": "missed, with an error in a change of 1.18 J/m², against a bar of 0.45 and 1.44 for predicting no change", "least_change_taken_as_resolved": "1.45 J/m²"}, "contact potential": {"bar": "missed, with an error in a change of 0.41 eV, against a bar of 0.30 and 0.82 for predicting no change", "least_change_taken_as_resolved": "0.45 eV"}}}, "known_limit": "Where our DFT code holds a lanthanide's 4f shell in the core, it uses pslibrary's PAW files with an added f projector. That projector was set by agreement with VASP, so a repeat in VASP isn't wholly independent.", "warnings": ["The 4f electrons of Ho are held in the core, as for a trivalent atom, by pslibrary's PAW files with an added f projector that was set by agreement with VASP.", "Nothing tests how far the two crystals would react in time, or whether this interface could be grown. Other faces, endings or oxygen contents can give very different values."], "substrate": {"formula": "Ho", "space_group": "P6_3/mmc", "lattice_lengths_A": [3.595, 3.595, 5.544], "face": "(10-10)", "cells_in_the_ending": 1, "outer_planes_before_relaxing": "Ho, Ho at 1.0 Å", "bare_work_function_eV": 3.51}, "film": {"formula": "ThN", "space_group": "Fm-3m", "lattice_lengths_A": [5.16, 5.16, 5.16], "face": "(100)", "cells_in_the_ending": 1, "outer_planes_before_relaxing": "ThN, ThN at 2.6 Å", "on_the_relaxed_bare_face": "each element's outermost atom lies at a depth of 0.0 Å for N and 0.0 Å for Th", "note": "The lattice lengths are the unstrained crystal's, and the bare levels the strained film's.", "bare_work_function_eV": 2.49}, "fit": "3 cells of ThN(100) on 2 of Ho(10-10), with [011] along [1-210], in 39.9 Å² and 46 atoms; the film is strained by +1.3% and −1.5% in the plane and +0.3% along its normal", "values": {"work_of_separation_J_per_m2": 1.95, "shortest_distance_across_A": 2.42, "contact_potential_eV": -1.02}, "standard_errors": {}, "definitions": {"work_of_separation_J_per_m2": "The energy to part the interface into two relaxed slabs, with the film still strained.", "shortest_distance_across_A": "The shortest distance between an atom of the substrate and one of the film.", "contact_potential_eV": "The film's work function less the substrate's, on the bare faces that join."}, "search": ["the learned potential PET-MAD, with D3's dispersion, relaxed 32 placings, and has a work of separation of 2.02 J/m² for this one", "Ho ends, before relaxing and in one cell of its face, in Ho, Ho at 1.0 Å", "ThN ends, before relaxing and in one cell of its face, in ThN, ThN at 2.6 Å", "the potential has no spin, and was given Y in place of Ho"], "other_endings": [], "bonding": "shortest distance across 2.42 Å (N–Ho, the film's atom first); contacts within 1.17 times their covalent radii and 0.7 Å of both atoms' shortest: N–Ho 5.0 per nm² at 2.42 Å, Th–Ho 7.5 per nm² at 3.78–3.97 Å", "structure": {"cell_A": [[3.595, 0.0, 0.0], [0.0, 11.088, 0.0], [0.0, 0.0, 38.4]], "symbols": "Ho Ho Ho Ho Ho Ho Ho Ho Ho Ho Ho Ho Ho Ho Ho Ho Th N Th N Th N Th N Th N Th N Th N Th N Th N Th N Th N Th N Th N Th N Th N", "substrate_atoms": 16, "positions_from_the_learned_potential_A": [[1.79, 4.16, 7.6], [3.58, 1.38, 8.72], [3.59, 4.16, 10.7], [1.79, 1.38, 11.79], [1.79, 4.16, 14.02], [3.59, 1.43, 15.03], [3.59, 4.16, 17.24], [1.79, 0.95, 18.21], [1.79, 9.7, 7.6], [3.58, 6.92, 8.72], [3.59, 9.7, 10.7], [1.79, 6.93, 11.79], [1.79, 9.7, 13.84], [3.59, 6.88, 15.03], [3.58, 9.69, 16.77], [1.79, 7.35, 18.21], [3.59, 2.29, 30.8], [1.79, 0.45, 30.73], [1.79, 0.45, 28.28], [3.59, 2.3, 28.42], [3.59, 2.3, 25.77], [1.79, 0.45, 25.77], [1.79, 0.41, 23.21], [3.59, 2.29, 23.22], [3.59, 2.36, 20.76], [1.79, 0.55, 20.64], [3.59, 9.69, 30.8], [1.79, 7.85, 30.73], [1.79, 7.84, 28.28], [3.59, 9.69, 28.42], [3.59, 9.69, 25.77], [1.79, 7.84, 25.77], [1.79, 7.88, 23.21], [3.59, 9.69, 23.17], [3.58, 9.68, 20.55], [1.79, 7.76, 20.64], [3.59, 5.99, 30.8], [1.79, 4.15, 30.73], [1.79, 4.14, 28.28], [3.59, 5.99, 28.42], [3.59, 5.99, 25.77], [1.79, 4.15, 25.77], [1.79, 4.15, 23.34], [3.59, 6.01, 23.22], [3.59, 5.93, 20.75], [1.79, 4.14, 20.97]], "relaxed_positions_A": [[1.79, 4.16, 7.6], [3.58, 1.38, 8.72], [3.59, 4.16, 10.7], [1.79, 1.38, 11.79], [1.79, 4.15, 13.95], [3.59, 1.46, 14.96], [3.59, 4.15, 17.03], [1.79, 0.85, 18.05], [1.79, 9.7, 7.6], [3.58, 6.92, 8.72], [3.59, 9.7, 10.7], [1.79, 6.93, 11.79], [1.79, 9.7, 13.84], [3.59, 6.84, 14.96], [3.59, 9.69, 16.63], [1.79, 7.45, 18.05], [3.59, 2.3, 30.68], [1.79, 0.46, 30.61], [1.79, 0.45, 28.16], [3.59, 2.3, 28.3], [3.59, 2.3, 25.66], [1.79, 0.45, 25.66], [1.79, 0.42, 23.07], [3.59, 2.28, 23.02], [3.59, 2.36, 20.57], [1.79, 0.53, 20.45], [3.59, 9.69, 30.68], [1.79, 7.85, 30.61], [1.79, 7.84, 28.16], [3.59, 9.69, 28.3], [3.59, 9.69, 25.66], [1.79, 7.84, 25.66], [1.79, 7.88, 23.07], [3.59, 9.69, 23.03], [3.59, 9.69, 20.41], [1.79, 7.76, 20.45], [3.59, 5.99, 30.68], [1.79, 4.15, 30.61], [1.79, 4.15, 28.16], [3.59, 6.0, 28.3], [3.59, 6.0, 25.66], [1.79, 4.15, 25.66], [1.79, 4.15, 23.19], [3.59, 6.01, 23.02], [3.59, 5.94, 20.57], [1.79, 4.15, 20.81]], "largest_force_eV_per_A": 0.036}, "run_times": ["structure search with the learned potential PET-MAD and D3 (46 atoms): 80 s on 16 vCPUs (AMD EPYC).", "r²SCAN+rVV10 relaxation of a slab in our DFT code, 2 runs (30 to 46 atoms): 177 to 1,346 s each on 16 vCPUs (Intel Xeon).", "r²SCAN+rVV10 single point of a slab in our DFT code, 2 runs (30 to 46 atoms): 129 to 734 s each on 16 vCPUs (Intel Xeon).", "r²SCAN+rVV10 relaxation of a slab in our DFT code (16 atoms): 35 s on 16 vCPUs (Intel Xeon).", "r²SCAN+rVV10 single point of a slab in our DFT code (16 atoms): 38 s on 16 vCPUs (Intel Xeon)."]}